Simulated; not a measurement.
{"formula": "InSnF7", "space_group": "P2_1/c", "property": "large polarons", "method": {"name": "r²SCAN, by Fröhlich's model and Feynman's solution of it, from the band masses, the Born charges and the vibrations at Γ", "program": "dft", "known_error": "In our tests on six simple semiconductors and halides, the electrons' coupling lay within 20% of the value that follows from measurements in five (listed by Devreese, arXiv:cond-mat/0004497) and was half of it in CuCl (whose measured phonon we took from memory), and holes, edges of d or f bands and compounds of Pb, Bi or Po weren't tested."}, "notes": ["Spin–orbit coupling is left out. Where an edge is made of the levels of In or Sn, other than s levels, it can change that carrier's mass severalfold, and the other values change with the mass.", "Masses are in electron masses, at the polar phonons' energy from each band edge, and α is the Fröhlich coupling. The model leaves out short-range forces, which can trap a carrier whatever its α.", "Here k is in the reciprocal vectors of the cell that is given.", "The remaining notes are on the crystal's structure and ground state.", "The gap of a halide in r²SCAN is typically 25 to 35% too narrow, by our tests."], "structure": {"cell": {"a": 8.558, "b": 5.397, "c": 11.665, "beta": 117}, "sites": [["In", "4e", 0.1848, 0.2394, 0.2654], ["Sn", "4e", 0.2699, 0.738, 0.043], ["F", "4e", 0.0136, 0.7449, 0.9478], ["F", "4e", 0.0337, 0.5909, 0.7325], ["F", "4e", 0.26, 0.5368, 0.182], ["F", "4e", 0.2632, 0.0775, 0.4539], ["F", "4e", 0.2796, 0.0262, 0.1497], ["F", "4e", 0.2933, 0.5543, 0.4141], ["F", "4e", 0.4737, 0.2086, 0.3647]], "relaxed_in": "r²SCAN", "starting_structure": "a guess, made by putting other elements into another crystal's structure, and relaxing or resizing it with learned potentials"}, "values": {"electron_frohlich_coupling": 3.29, "electron_polaron_binding_meV": 158, "electron_polaron_mass_m_e": 0.88, "hole_frohlich_coupling": null, "hole_polaron_binding_meV": null, "hole_polaron_mass_m_e": null, "mean_longitudinal_polar_phonon_meV": 46}, "ground_state": {"method": "r²SCAN", "program": "dft", "energy_above_hull_meV_per_atom": 0, "magnetic_order": "none"}, "notes_on_the_results": {"notes": ["ε∞ is 2.33 and ε₀ is 6.92, and 1/ε∞ − 1/ε₀, as a mean over directions, is 0.284. The longitudinal polar modes that screen most lie between 26 and 80 meV. One mean stands for them only roughly.", "Electrons, at Γ: the conductivity mass is 0.43, and α uses ⟨√m⟩² = 0.43. Summed over the polar modes, α is 3.29, and with a mean phonon of 46 meV the length √(ħ/2mω) is 14.0 Å. The polaron is bound by 158 meV, and its mass is 0.88.", "Holes, at Γ: the conductivity mass is 64, and α uses ⟨√m⟩² = 36, over 2 bands. Summed over the polar modes, α is 30.22, and with a mean phonon of 46 meV the length √(ħ/2mω) is 1.5 Å. The polaron is bound by 4570 meV, and its mass is 1400000. With the band's anisotropy, the coupling adds to the polaron's mass, to first order, as α = 37.75 would in a round band. The bands' mixing, which is left out, would make the polaron heavier. By direction and band, the masses run from about 8.6 to 260 or more, so one mass stands for them only roughly. The polaron's binding and mass are unsure, since so strongly coupled a carrier may well trap itself and hop, which a large polaron's model doesn't describe. Many carriers would lie further from the edge than the band was followed, so the conductivity mass and the polaron's mass are rough. None of these numbers for the holes counts as a value, since in some directions their band turns back short of the energy at which its mass is fitted, so that the fitted masses jump from one direction to the next, and since in r²SCAN another valley at the zone-boundary point k = (0.5, 0, 0), or a flat stretch of the band, lies within 0.05 eV of their edge, and the model leaves that out.", "Each band within 0.12 eV of an edge is calculated out to 0.4 Å⁻¹ from it, and interpolated smoothly between the calculated directions. The conductivity mass is from the carriers' mean squared speed in those bands, by Boltzmann's weights. Their kT is set to two fifths of the phonons' energy, so that a parabolic band's current would be carried at that energy.", "For the coupling and the range of masses, a band is taken as a parabola in each direction, which understates α and the polaron's mass where it flattens further out. Where it doesn't reach the phonons' energy, the parabola is fitted where it comes nearest to that, and is rough. In the coupling, a split-off band counts by its Boltzmann factor at 300 K, or is left out if it's over 0.04 eV away and flat in some direction. A polaron's mass is the conductivity mass times the factor that Feynman's whole solution gives for the ellipsoid that best fits its band."]}, "run_times": {"this_property": ["r²SCAN DFPT Γ-point phonons, permittivity and Born charges with their ground state (36 atoms, 24 k-points, further k-points of its own for the field's response): 2.5 min on 16 vCPUs (Intel Xeon).", "r²SCAN single point with band energies, 3 runs (36 atoms, 24 k-points): from 8 s (bands at 20 k-points) to 38 s (bands at 105 k-points) on 16 vCPUs (Intel Xeon), summing to 64 s.", "Together these used 58 vCPU-minutes."]}}